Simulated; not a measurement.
{"formula": "K2Li12Te7", "space_group": "P-3", "property": "band gap", "method": {"name": "HSE06, without phonons or spin–orbit coupling, but for the values that name the coupling", "program": "dft", "known_error": "In our tests on 150 semiconductors to which it gave 1 to 4 eV, HSE06 missed the measured gap by 0.3 eV on average, and was up to about 1 eV too narrow in ionic ones."}, "notes": ["The change that spin–orbit coupling makes to the gap is from HSE06 made self-consistent with it.", "In our tests on 16 gaps under 4 eV, HSE06 with the coupling was 0.2 eV narrower than measured on average, and it can be 1 eV narrower in an ionic crystal."], "structure": {"cell": {"a": 11.35, "c": 4.512}, "sites": [["K", "2d", "1/3", "2/3", 0.2448], ["Li", "6g", 0.0532, 0.4302, 0.7508], ["Li", "6g", 0.1146, 0.2543, 0.2368], ["Te", "1a", 0, 0, 0], ["Te", "6g", 0.1099, 0.7035, 0.7426]], "relaxed_in": "r²SCAN", "starting_structure": "a calculated one from the Alexandria database"}, "values": {"band_gap_eV": 2.97, "gap_type": "indirect", "valence_top_at": "Γ", "conduction_bottom_at": "L", "least_direct_gap_eV": 3.07, "least_direct_gap_at": "Γ", "band_gap_with_spin_orbit_eV": 2.9, "least_direct_gap_with_spin_orbit_eV": 3.0}, "ground_state": {"method": "r²SCAN", "program": "dft", "energy_above_hull_meV_per_atom": 23, "band_gap_eV": 2.74, "band_gap_with_spin_orbit_eV": 2.68, "magnetic_order": "none"}, "run_times": {"this_property": ["HSE06 single point with band energies (21 atoms, 20 k-points, bands at 2 k-points): 43 s on 16 vCPUs (Intel Xeon).", "HSE06 single point (21 atoms, 16 k-points): 16 s on 16 vCPUs (Intel Xeon).", "HSE06+SOC single point (21 atoms, 16 k-points): 86 s on 16 vCPUs (Intel Xeon).", "Together these used 39 vCPU-minutes."]}}